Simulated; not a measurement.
{"formula": "SrZnSnF6", "space_group": "P312", "property": "infrared spectrum", "method": {"name": "r²SCAN, from the harmonic vibrations at Γ and the Born charges", "program": "dft", "known_error": "In our tests of r²SCAN on 200 measured infrared and Raman lines of 41 crystals, half of the frequencies were within 1.6% and nine in ten within 7%, soft ones worst, but no intensity was compared with a measurement."}, "notes": ["By symmetry, the optical modes are 3A1, seen in Raman spectra alone; 5A2, seen in infrared spectra alone; and 8E, seen in both Raman and infrared spectra.", "Only a few kinds of bond are examined in naming a mode's motion, so it may also stretch others.", "The lines are at their harmonic, transverse frequencies, and a negative one is imaginary. Stability away from Γ wasn't calculated. Intensities are areas, averaged over directions and for a mole of the formula as it's written. A relative one has the largest as 100, and is null where symmetry forbids the line. Brackets give the direction of the field that is absorbed. Only the main shares of the kinetic energy are given.", "The values leave out spin–orbit coupling.", "The remaining notes are on the crystal's structure and ground state.", "The gap of a halide in r²SCAN is typically 25 to 35% too narrow, by our tests."], "caution": "Some of these results are doubtful; see the notes after them.", "values": {"infrared_active_lines": 13, "strongest_line_cm-1": null, "as_calculated_for_the_unstable_structure": {"strongest_line_cm-1": 1, "its_intensity_km_per_mol": 868, "total_intensity_km_per_mol": 2894, "highest_polar_longitudinal_frequency_cm-1": 417, "lines": [{"frequency_cm-1": -79, "symmetry": "A2 (∥ c)", "relative_intensity": 0, "raman_active": false, "kinetic_energy": "F 70%, Sr 22%", "motion": "turns ZnF₆ groups"}, {"frequency_cm-1": 1, "symmetry": "E (⊥ c)", "relative_intensity": 100, "raman_active": true, "kinetic_energy": "F 70%, Sn 29%"}, {"frequency_cm-1": 94, "symmetry": "A2 (∥ c)", "relative_intensity": 9, "raman_active": false, "kinetic_energy": "Sn 43%, Sr 26%, F 25%"}, {"frequency_cm-1": 103, "symmetry": "E (⊥ c)", "relative_intensity": 6, "raman_active": true, "kinetic_energy": "F 88%", "motion": "turns ZnF₆ groups"}, {"frequency_cm-1": 112, "symmetry": "A2 (∥ c)", "relative_intensity": 41, "raman_active": false, "kinetic_energy": "F 50%, Zn 21%, Sn 20%"}, {"frequency_cm-1": 145, "symmetry": "E (⊥ c)", "relative_intensity": 3, "raman_active": true, "kinetic_energy": "Sn 38%, F 35%, Sr 26%"}, {"frequency_cm-1": 177, "symmetry": "E (⊥ c)", "relative_intensity": 12, "raman_active": true, "kinetic_energy": "F 92%", "motion": "bends ZnF₆ groups"}, {"frequency_cm-1": 206, "symmetry": "E (⊥ c)", "relative_intensity": 2, "raman_active": true, "kinetic_energy": "Zn 57%, F 24%, Sr 17%"}, {"frequency_cm-1": 213, "symmetry": "A1", "relative_intensity": null, "raman_active": true, "kinetic_energy": "F 100%", "motion": "bends ZnF₆ groups"}, {"frequency_cm-1": 225, "symmetry": "A2 (∥ c)", "relative_intensity": 59, "raman_active": false, "kinetic_energy": "Zn 46%, F 37%", "motion": "stretches Zn–F antisymmetrically"}, {"frequency_cm-1": 256, "symmetry": "E (⊥ c)", "relative_intensity": 32, "raman_active": true, "kinetic_energy": "F 94%"}, {"frequency_cm-1": 286, "symmetry": "E (⊥ c)", "relative_intensity": 66, "raman_active": true, "kinetic_energy": "F 81%", "motion": "bends ZnF₆ groups"}, {"frequency_cm-1": 288, "symmetry": "A2 (∥ c)", "relative_intensity": 0, "raman_active": false, "kinetic_energy": "F 88%"}, {"frequency_cm-1": 320, "symmetry": "E (⊥ c)", "relative_intensity": 3, "raman_active": true, "kinetic_energy": "F 87%", "motion": "stretches Zn–F antisymmetrically"}, {"frequency_cm-1": 337, "symmetry": "A1", "relative_intensity": null, "raman_active": true, "kinetic_energy": "F 100%", "motion": "bends ZnF₆ groups"}, {"frequency_cm-1": 412, "symmetry": "A1", "relative_intensity": null, "raman_active": true, "kinetic_energy": "F 100%", "motion": "stretches Zn–F symmetrically"}]}}, "structure": {"cell": {"a": 5.808, "c": 4.974}, "sites": [["Sr", "1a", 0, 0, 0], ["Zn", "1c", "1/3", "2/3", 0], ["Sn", "1f", "2/3", "1/3", 0.5], ["F", "6l", 0.0329, 0.3791, 0.2282]], "relaxed_in": "r²SCAN", "starting_structure": "a calculated one from the Alexandria database"}, "ground_state": {"method": "r²SCAN", "program": "dft", "energy_above_hull_meV_per_atom": 151, "magnetic_order": "none"}, "notes_on_the_results": {"notes": ["No line or strength counts as a value, since the structure is unstable.", "The Born charges, as means over directions and each element's atoms, are 2.52 for Sr, 2.45 for Zn, 3.13 for Sn and −1.35 for F. A line's dipole needn't follow from the mean Born charges, since their principal values run from −2.35 to −0.66 for F.", "An imaginary frequency means that in r²SCAN the crystal would distort along that vibration. Moving the atoms along the vibration at 79i cm⁻¹ would lower the space group to P3."]}, "run_times": {"this_property": ["r²SCAN DFPT Γ-point phonons, permittivity and Born charges with their ground state (9 atoms, 80 k-points, further k-points of its own for the field's response): 13 s on 16 vCPUs (Intel Xeon)."]}}